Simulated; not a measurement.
{"formula": "La2Pd3CuGe4", "space_group": "P-4m2", "property": "Bader charges", "method": {"name": "r²SCAN, with Bader's analysis of the density", "program": "our DFT code", "known_error": "In our tests on over 100 crystals, our DFT code's and VASP's mean charges of an element differed by 0.01 e in the median, and by about 0.3 e at most, in perchlorates, where our DFT code's match a calculation with all the electrons."}, "notes": ["Sites are numbered by element in the order of the structure's list, and are given only where an element's atoms differ by 0.05 e or more.", "A Bader charge is not an oxidation state: in a salt it's usually smaller, and in an alloy it also counts how the atoms share the space.", "Our own script averages the atoms' charges, and gives any maximum of the density on a bond between two like atoms of a non-metal or metalloid to those atoms.", "Electrons between the atoms, as in an electride, count as an atom's unless the density has a maximum there."], "values": {"mean_charges_e": {"La": 1.6, "Pd": -0.8, "Cu": -0.16, "Ge": -0.16}, "charges_of_unlike_sites_e": {"Pd1": -0.7, "Pd2": -0.85, "Ge1": 0.0, "Ge2": -0.01, "Ge3": -0.32}, "mean_basin_volumes_Å3": {"La": 21.6, "Pd": 20.2, "Cu": 15.2, "Ge": 18.3}}, "structure": {"cell": {"a": 4.354, "c": 10.137}, "sites": [["La", "2g", 0, 0.5, 0.248], ["Pd", "1a", 0, 0, 0], ["Pd", "2g", 0, 0.5, 0.6261], ["Cu", "1b", 0.5, 0.5, 0], ["Ge", "1c", 0.5, 0.5, 0.5], ["Ge", "1d", 0, 0, 0.5], ["Ge", "2g", 0, 0.5, 0.8735]], "relaxed_in": "r²SCAN", "starting_structure": "a calculated one from the Alexandria database"}, "ground_state": {"method": "r²SCAN", "program": "our DFT code", "energy_above_hull_meV_per_atom": 16, "magnetic_order": "none"}, "run_times": {"this_property": ["Our DFT code, r²SCAN single point with Bader charges (10 atoms, 486 k-points): 55 s on 4 vCPUs (AMD EPYC)."]}}